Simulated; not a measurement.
{"formula": "Rb2AuHCl6", "space_group": "I4/mmm", "property": "band gap", "method": {"name": "HSE06, without phonons or spin–orbit coupling, but for the values that name the coupling", "program": "dft", "known_error": "In our one test on a compound with trivalent Cu, Ag or Au, the mixed-valent AgO, HSE06's gap was a few tenths of an eV narrower than the measured one, though it often overstates other metals' gaps between d levels."}, "notes": ["If this gap lies between the filled and the empty d levels of Au, excitations within that shell can absorb light far below it.", "The change that spin–orbit coupling makes to the gap is from HSE06 made self-consistent with it.", "Coordinates of k are in the reciprocal axes of the conventional cell."], "structure": {"cell": {"a": 7.421, "c": 9.385}, "sites": [["Rb", "4d", 0, 0.5, 0.25], ["Au", "2a", 0, 0, 0], ["H", "2b", 0, 0, 0.5], ["Cl", "4e", 0, 0, 0.3334], ["Cl", "8h", 0.2192, 0.2192, 0]], "relaxed_in": "r²SCAN+rVV10", "starting_structure": "a calculated one from the Alexandria database"}, "values": {"band_gap_eV": 2.62, "gap_type": "indirect", "valence_top_at": "zone-boundary point k = (0.5, 0, 0.5)", "conduction_bottom_at": "zone-boundary point k = (0.5, 0.5, 0.5)", "least_direct_gap_eV": 2.68, "least_direct_gap_at": "zone-boundary point k = (0.5, 0.5, 0.5)", "band_gap_with_spin_orbit_eV": 2.64, "least_direct_gap_with_spin_orbit_eV": 2.69}, "ground_state": {"method": "r²SCAN+rVV10", "program": "dft", "energy_above_hull_meV_per_atom": 6, "band_gap_eV": 1.79, "band_gap_with_spin_orbit_eV": 1.78, "magnetic_order": "none"}, "notes_on_the_results": {"notes": ["In hindsight, the test on AgO probably shows no error of HSE06's."]}, "run_times": {"this_property": ["HSE06 single point with band energies, 2 runs (10 atoms): 11 s (16 k-points, bands at 2 k-points) and 22 s (45 k-points, bands at 5 k-points) on 16 vCPUs (Intel Xeon).", "HSE06+SOC single point with band energies (10 atoms, 16 k-points, bands at 2 k-points): 62 s on 16 vCPUs (Intel Xeon).", "Together these used 25 vCPU-minutes."]}}